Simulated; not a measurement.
{"formula": "Ca2Sb2S5", "space_group": "P2_1/c", "property": "electronic permittivity and Born charges", "method": {"name": "HSE06 perturbation theory, with the ions held, on the structure from r²SCAN+rVV10", "program": "dft", "known_error": "In our tests of HSE06 on 19 crystals without moments, the electronic permittivity was typically 2% from the measured one, and at worst 35% too low."}, "notes": ["Those differ slightly, which adds to the error of any difference between the runs, and can by itself fail a check.", "The indices and the reflectance, at normal incidence, hold well below the gap and above the vibrations, and the polarisability is by Clausius and Mossotti's relation. A single permittivity is a mean over directions, and the single index and the reflectance follow from the mean electronic permittivity. The principal indices are listed lowest first, and the birefringence is their spread.", "Tensors have x along a and y in the plane of a and b, and a Born tensor is that of the atom at its site's listed position, with a row for each direction of the field. An element's sites are numbered in the structure's order.", "The structure's stability wasn't tested in HSE06.", "The values leave out spin–orbit coupling.", "The remaining notes are on the crystal's structure and ground state.", "The gap in r²SCAN+rVV10 is typically 20 to 30% too narrow, by our tests."], "structure": {"cell": {"a": 15.04, "b": 5.689, "c": 11.33, "beta": 111.17}, "sites": [["Ca", "4e", 0.1059, 0.2211, 0.3068], ["Ca", "4e", 0.3342, 0.231, 0.1672], ["Sb", "4e", 0.124, 0.7421, 0.5721], ["Sb", "4e", 0.3846, 0.6596, 0.9467], ["S", "4e", 0.0976, 0.7225, 0.2754], ["S", "4e", 0.1209, 0.191, 0.0633], ["S", "4e", 0.2983, 0.7309, 0.1581], ["S", "4e", 0.3044, 0.2206, 0.4033], ["S", "4e", 0.4998, 0.0111, 0.6534]], "relaxed_in": "r²SCAN+rVV10", "starting_structure": "a measured one from the Crystallography Open Database"}, "values": {"electronic_permittivity": 6.55, "refractive_index": 2.56, "principal_refractive_indices": [2.493, 2.501, 2.678], "birefringence": 0.185, "reflectance_below_the_gap": 0.192, "electronic_polarisability_Å3_per_formula_unit": 35.0, "electronic_permittivity_tensor": [[6.5, 0, -0.41], [0, 6.22, 0], [-0.41, 0, 6.92]], "born_charges_e": [{"site": "Ca1", "mean": 2.53, "tensor": [[2.77, -0.01, 0.13], [-0.45, 2.41, 0.33], [-0.06, 0, 2.42]]}, {"site": "Ca2", "mean": 2.41, "tensor": [[2.26, 0.27, -0.13], [0.45, 2.47, -0.4], [-0.18, -0.45, 2.5]]}, {"site": "Sb1", "mean": 3.31, "tensor": [[3.92, 0.35, -0.14], [0.2, 3.27, 0.56], [-0.12, 0.73, 2.74]]}, {"site": "Sb2", "mean": 3.19, "tensor": [[3.39, -0.47, -0.24], [-0.7, 2.14, -0.11], [-0.37, -0.25, 4.05]]}, {"site": "S1", "mean": -2.53, "tensor": [[-2.55, -0.08, 1.13], [-0.15, -1.94, 0.36], [1.02, 0.18, -3.11]]}, {"site": "S2", "mean": -2.5, "tensor": [[-2.09, 0.27, -0.1], [-0.16, -3.56, -0.04], [-0.2, 0.36, -1.85]]}, {"site": "S3", "mean": -2.53, "tensor": [[-3.27, 0.19, -0.56], [0.56, -1.85, -0.43], [-0.13, -0.26, -2.46]]}, {"site": "S4", "mean": -1.89, "tensor": [[-1.82, 0.72, -0.03], [0.47, -1.94, 0.12], [0.03, 0.26, -1.9]]}, {"site": "S5", "mean": -2.0, "tensor": [[-2.6, -0.55, -0.05], [-0.35, -1.0, -0.08], [0.01, -0.24, -2.41]]}]}, "ground_state": {"method": "r²SCAN+rVV10", "program": "dft", "energy_above_hull_meV_per_atom": 1, "magnetic_order": "none"}, "notes_on_the_results": {"notes": ["The field's first k-mesh was too coarse, so HSE06's response is from a finer one."]}, "run_times": {"this_property": ["HSE06 single point (36 atoms, 9 k-points): 73 s on 16 vCPUs (Intel Xeon).", "HSE06 DFPT permittivity and Born charges with their ground state (36 atoms, 9 k-points): 42 min on 32 vCPUs (Intel Xeon).", "r²SCAN DFPT permittivity and Born charges with their ground state (36 atoms, 9 k-points): 2.6 min on 16 vCPUs (AMD EPYC).", "r²SCAN DFPT permittivity and Born charges with their ground state (36 atoms, 18 k-points, 240-point k-mesh for the density and further k-points of its own for the field's response): 29 s on one H100 GPU.", "HSE06 DFPT permittivity and Born charges with their ground state (36 atoms, 18 k-points, further k-points of its own for the field's response): 72 min on 32 vCPUs (Intel Xeon).", "Together these used 62 vCPU-hours and 29 s of an H100."]}}